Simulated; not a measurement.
{"formula": "YN", "space_group": "Fm-3m", "property": "band gap", "method": {"name": "HSE06, without phonons or spin–orbit coupling, but for the values that name the coupling", "program": "dft", "known_error": "In our tests on 150 semiconductors to which it gave 1 to 4 eV, HSE06 missed the measured gap by 0.3 eV on average, and was up to about 1 eV too narrow in ionic ones."}, "structure": {"cell": {"a": 4.896}, "sites": [["Y", "4a", 0, 0, 0], ["N", "4b", 0.5, 0.5, 0.5]], "relaxed_in": "r²SCAN", "starting_structure": "a measured one from the Crystallography Open Database"}, "values": {"band_gap_eV": 1.1, "gap_type": "indirect", "valence_top_at": "Γ", "conduction_bottom_at": "X", "least_direct_gap_eV": 1.56, "least_direct_gap_at": "X", "band_gap_with_spin_orbit_eV": 1.08}, "measured": ["Measured: band gap 1.5 eV.", "Measured: smallest direct gap 1.45 eV (powder, optical absorption edge)."], "ground_state": {"method": "r²SCAN", "program": "dft", "energy_above_hull_meV_per_atom": 0, "band_gap_eV": 0.58, "magnetic_order": "none"}, "notes_on_the_results": {"notes": ["The gap with spin–orbit coupling is HSE06's, less the 0.02 eV that the coupling takes from the gap in r²SCAN on this structure."]}, "run_times": {"this_property": ["HSE06 single point (2 atoms, 8×8×8 k-mesh): 3 s on 16 vCPUs (AMD EPYC).", "r²SCAN+SOC single point with band energies (2 atoms, 8×8×8 k-mesh, with a search for the band edges): 5 s on 4 vCPUs (Intel Xeon).", "Together these used 68 vCPU-seconds.", "Of these, the runs added for a study of the band edges with spin–orbit coupling used 20 vCPU-seconds."]}}